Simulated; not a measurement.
{"formula": "V4FePt5", "space_group": "P4/mmm", "property": "Bader charges", "method": {"name": "r²SCAN, with Bader's analysis of the density", "program": "our DFT code", "known_error": "In our tests on over 100 crystals, our DFT code's and VASP's mean charges of an element differed by 0.01 e in the median, and by about 0.3 e at most, in perchlorates, where our DFT code's match a calculation with all the electrons."}, "notes": ["Sites are numbered by element in the order of the structure's list, and are given only where an element's atoms differ by 0.05 e or more.", "A Bader charge is not an oxidation state: in a salt it's usually smaller, and in an alloy it also counts how the atoms share the space.", "Our own script averages the atoms' charges, and gives any maximum of the density on a bond between two like atoms of a non-metal or metalloid to those atoms.", "Electrons between the atoms, as in an electride, count as an atom's unless the density has a maximum there.", "The values leave out spin–orbit coupling.", "The remaining notes are on the crystal's structure and ground state.", "r²SCAN puts the magnetic metals Cr, Fe and Co too low in energy beside many of their compounds, so one that has been made can seem unstable, most of all where that element is among its competing phases.", "r²SCAN can give a metal moments that are too large, or that the real one lacks, and can choose the wrong order."], "values": {"mean_charges_e": {"V": 1.12, "Fe": 0.69, "Pt": -1.03}, "charges_of_unlike_sites_e": {"Pt1": -1.1, "Pt2": -0.93, "Pt3": -1.1}, "mean_basin_volumes_Å3": {"V": 9.7, "Fe": 10.4, "Pt": 18.1}}, "structure": {"cell": {"a": 2.695, "c": 19.246}, "sites": [["V", "2g", 0, 0, 0.198], ["V", "2g", 0, 0, 0.3993], ["Fe", "1a", 0, 0, 0], ["Pt", "1d", 0.5, 0.5, 0.5], ["Pt", "2h", 0.5, 0.5, 0.1005], ["Pt", "2h", 0.5, 0.5, 0.2988]], "relaxed_in": "r²SCAN", "starting_structure": "a calculated one from the Alexandria database"}, "ground_state": {"method": "r²SCAN", "program": "our DFT code", "energy_above_hull_meV_per_atom": 61, "magnetic_order": "antiferromagnetic"}, "run_times": {"this_property": ["Our DFT code, r²SCAN single point with Bader charges (20 atoms, 324 k-points, spin-polarised): 85 s on 16 vCPUs (AMD EPYC)."]}}